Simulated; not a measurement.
{"formula": "Ca10Ge16B6O51", "space_group": "Pba2", "property": "the band gap in LAK, TASK, mTASK or HLE17, semilocal stand-ins for a hybrid", "method": {"name": "a meta-GGA made for gaps, starting from the crystal as relaxed in r²SCAN", "program": "VASP 6.6.1", "settings": {"functional": "TASK"}, "run_in": "TASK", "in_general": "Each meta-GGA is self-consistent on the ground state's structure and magnetic order, without spin–orbit coupling. Against measured gaps, our mean signed errors for s–p semiconductors and for insulators over 4.5 eV were: TASK +0.1 and −0.5 eV, mTASK +0.4 and +0.5, LAK −0.2 and −2.4, HLE17 −0.3 and −1.7, and r²SCAN −0.6 and −2.5. All were low for oxides with empty d shells, and TASK averaged −0.7 in oxides and fluorides. VASP gives the levels, and our own scripts find the band edges. Any check in GPAW calls Libxc through a wrapper of our own for LAK and HLE17, and makes some of its PAW files afresh."}, "structure": {"cell": {"a": 15.12, "b": 26.385, "c": 4.721}, "sites": [["Ca", "4c", 0.0071, 0.0991, 0], ["Ca", "4c", 0.1159, 0.7957, 0.0122], ["Ca", "4c", 0.1384, 0.6462, 0.9993], ["Ca", "4c", 0.1466, 0.2234, 0.0136], ["Ca", "4c", 0.2451, 0.9244, 0.0307], ["Ge", "4c", 0.0091, 0.7155, 0.5129], ["Ge", "4c", 0.0412, 0.4224, 0.5204], ["Ge", "4c", 0.0808, 0.3461, 0.0206], ["Ge", "4c", 0.1073, 0.9941, 0.5119], ["Ge", "4c", 0.1468, 0.5252, 0.5167], ["Ge", "4c", 0.1887, 0.1296, 0.5192], ["Ge", "4c", 0.2154, 0.0493, 0.019], ["Ge", "4c", 0.215, 0.3231, 0.5248], ["B", "4c", 0.0197, 0.1781, 0.4808], ["B", "4c", 0.1236, 0.8811, 0.4903], ["B", "4c", 0.2006, 0.7228, 0.5509], ["O", "2a", 0, 0, 0.6757], ["O", "4c", 0.0022, 0.3822, 0.7898], ["O", "4c", 0.0058, 0.2283, 0.3249], ["O", "4c", 0.0173, 0.6681, 0.2546], ["O", "4c", 0.0251, 0.1812, 0.7741], ["O", "4c", 0.0499, 0.854, 0.3614], ["O", "4c", 0.0566, 0.5559, 0.3547], ["O", "4c", 0.0677, 0.2888, 0.7874], ["O", "4c", 0.103, 0.1583, 0.3313], ["O", "4c", 0.1065, 0.4699, 0.6842], ["O", "4c", 0.1114, 0.4008, 0.2497], ["O", "4c", 0.1109, 0.7183, 0.6966], ["O", "4c", 0.1117, 0.0411, 0.2482], ["O", "4c", 0.1162, 0.9348, 0.3444], ["O", "4c", 0.1289, 0.8821, 0.7835], ["O", "4c", 0.1449, 0.0914, 0.7883], ["O", "4c", 0.1471, 0.3015, 0.2518], ["O", "4c", 0.1767, 0.3638, 0.7899], ["O", "4c", 0.1845, 0.9938, 0.7897], ["O", "4c", 0.187, 0.5652, 0.7856], ["O", "4c", 0.2006, 0.7225, 0.2592], ["O", "4c", 0.2034, 0.8575, 0.3413], ["O", "4c", 0.2208, 0.5045, 0.2513], ["O", "4c", 0.239, 0.7698, 0.6969], ["O", "4c", 0.2455, 0.6034, 0.2514], ["O", "4c", 0.2477, 0.1783, 0.6942]], "relaxed_in": "r²SCAN", "starting_structure": "a measured one from the Crystallography Open Database"}, "values": {"band_gap_in_TASK_in_eV": 4.8, "excess_of_the_least_direct_gap_over_the_band_gap_in_TASK_in_eV": 0.05}, "notes_on_the_results": {"notes": ["Band gap in TASK, by VASP, on the structure that r²SCAN gave: 4.80 eV, indirect, from the zone-boundary point k = (0, 0, 0.5) to Γ. The least direct gap is 4.86 eV, at Γ. Here k is in the reciprocal axes of the conventional cell.", "Band gap in r²SCAN itself, by our DFT code in the ground state: 3.81 eV, indirect, from the zone-boundary point k = (0, 0, 0.5) to Γ."]}, "run_times": {"this_calculation": ["VASP, TASK ground state and band-edge search (166 atoms, 8 k-points): 6.8 h on 60 vCPUs (AMD EPYC)."]}}